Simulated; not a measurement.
{"formula": "Bi2W2O9", "space_group": "Pbcn", "property": "surface energy and band edges", "of": {"face": "(1 1 0)", "termination": "O, with O at 0.93 Å, Bi at 1.03 Å and WO at 1.52 Å beneath it as cut"}, "method": {"name": "r²SCAN on a slab", "program": "dft"}, "notes": ["The cut isn't flat, but goes round some atoms.", "The cut breaks 6.0 Bi–O (2.26 to 2.52 Å) and 6.0 W–O (2.15 Å) bonds per nm², besides 6.0 Bi–O (3.00 Å) contacts, for the two new faces together.", "The slab is bare and stoichiometric. A learned potential (PET-OMat) chose its cut and starting positions, from which r²SCAN relaxed it.", "The values leave out spin–orbit coupling."], "caution": "Some of these results are doubtful; see the notes after them.", "values": {"surface_energy_J_per_m2": null, "ionisation_energy_eV": null, "electron_affinity_eV": null}, "structure": {"cell": {"a": 23.836, "b": 5.436, "c": 5.458}, "sites": [["Bi", "8d", 0.1963, 0.2282, 0.1342], ["W", "8d", 0.0764, 0.2543, 0.6666], ["O", "4c", 0, 0.6911, 0.25], ["O", "8d", 0.0655, 0.0424, 0.4254], ["O", "8d", 0.0879, 0.4694, 0.9937], ["O", "8d", 0.1515, 0.1809, 0.7268], ["O", "8d", 0.2498, 0.012, 0.4141]], "relaxed_in": "r²SCAN", "starting_structure": "a measured one from the Crystallography Open Database", "slab": {"atoms": 156, "thickness_A": 15.9, "surface_cell": {"a": 5.46, "b": 24.45, "gamma": 90.0}}}, "ground_state": {"method": "r²SCAN", "program": "dft", "energy_above_hull_meV_per_atom": 0, "magnetic_order": "none"}, "notes_on_the_results": {"notes": ["More than 3.5 Å below the face, neighbouring atoms move 0.5 Å against each other as the slab relaxes, so it may no longer be a piece of this crystal. So its figures are unreliable, and none is given as a value.", "The remaining notes are on the crystal's structure and ground state.", "The crystal's relaxation began in space group Pna2_1 with 52 atoms in the primitive cell, and ended within 0.03 Å of the higher symmetry of space group Pbcn.", "Without spin–orbit coupling, a wide gap in r²SCAN of an oxide of Bi is typically within about 10% of the measured edge of absorption."], "on_the_method": {"known_error": "None applies, since it gives no value."}}, "run_times": {"this_property": ["The learned potential PET-OMat, first guess at the structure, which DFT may not use (52 atoms): 21 s on 4 vCPUs (AMD EPYC).", "The learned potential PET-OMat, screening and relaxations of candidate slabs, 4 runs: from 5.6 min (at most 128 atoms, 1 face) to 25 min (at most 200 atoms, 9 faces) on 16 vCPUs, summing to 48 min.", "r²SCAN relaxation in a fixed cell, 8 runs (cell with vacuum): from 86 s (104 atoms, 3 k-points, 12 steps) to 8.4 min (156 atoms, 3 k-points, 13 steps) on 16 vCPUs, summing to 25 min.", "r²SCAN single point, 11 runs: from 17 s (52 atoms, 9 k-points, cell with vacuum) to 94 s (156 atoms, 4 k-points, cell with vacuum) on 16 vCPUs (AMD EPYC), summing to 11 min.", "r²SCAN single point, 2 runs (52 atoms, 20 k-points): 48 to 49 s each on 4 vCPUs (AMD EPYC).", "r²SCAN single point with band energies, 4 runs: from 17 s (52 atoms, 18 k-points, bands at 1 k-point) to 4.4 min (104 atoms, 16 k-points, bands at 38 k-points, cell with vacuum) on 16 vCPUs (AMD EPYC), summing to 13 min.", "HSE06 single point with band energies (52 atoms, 18 k-points, bands at 4 k-points): 2.1 min on 32 vCPUs (AMD EPYC).", "HSE06 single point, 2 runs (cell with vacuum): 94 s (52 atoms, 9 k-points) and 5.0 min (104 atoms, 3 k-points) on 16 vCPUs (AMD EPYC).", "Together these used 29 vCPU-hours.", "These runs were for 5 cuts of its faces together."]}}